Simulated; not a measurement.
{"formula": "RbMg4Mn6O15", "space_group": "Im-3m", "property": "surface energy and work function", "of": {"face": "(3 1 0)", "terminations": ["O, with 2 Mg (out of Mg2Mn2O2) at 0.10 Å, O at 0.21 Å, Mn (out of Mn2O2) at 0.76 Å and 2 O at 0.91 Å beneath it as cut", "MnO2 (out of Mn2O2), with Mn2O2 (out of Mg2Mn2O2) at 0.62 Å and Mn2O2 at 1.25 Å beneath it as cut"]}, "method": {"name": "r²SCAN on a slab", "program": "dft", "known_error": "In our r²SCAN tests on four faces of Fe and Ni, work functions were 0.25 to 1.0 eV too low, and Fe's mean surface energy matched measurement; other magnets' are untested."}, "notes": ["The slab was started in the crystal's magnetic order, and no other was tried at the face.", "The surface stress is rough: in our test on one face of a metal, it went from 0.8 to 1.9 N/m with the mesh and the thickness.", "The moments are sizes, for each element's outermost atoms, however deep those lie. Each is within a sphere whose radius is about 0.4 of its atom's shortest bond, so a change in that bond at the face changes the value by that alone.", "The cut isn't flat, but goes round some atoms.", "The cut breaks 9.3 Mn–O (1.91 to 2.07 Å), 8.3 Rb–O (3.16 Å) and 7.4 Mg–O (2.08 Å) bonds per nm², for the two new faces together.", "The slab's two sides differ, so its energy and stress are their means, and any pair of numbers is in the order of the terminations.", "The slab's atoms weren't shaken in DFT, so any distortion that orders the orbitals at the face may have been missed. In our tests with a U on six faces whose ions have a choice of orbitals, shaking lowered two surface energies, by 12 and 23%.", "The slab is bare and stoichiometric. A learned potential (PET-OMat) chose its cut and starting positions, from which r²SCAN relaxed it, with its middle held. A reconstruction may have been missed, and no other thickness was tried.", "The remaining notes are on the crystal's structure and ground state.", "Without a U, r²SCAN can turn an insulating oxide or halide with moments into a metal.", "r²SCAN can give a metal moments that are too large, or that the real one lacks, and can choose the wrong order."], "caution": "Some of these results are doubtful; see the notes after them.", "values": {"mean_surface_energy_J_per_m2": 1.17, "work_function_eV": [3.98, 4.79], "mean_tensile_surface_stress_averaged_over_directions_N_per_m": 1.7, "outer_atoms_move_out_from_slab_middle_A": [{"O": 0.02}, {"O": 0.04, "Mn": -0.12}], "moment_within_spheres_of_topmost_atoms_μB": [{"Mn": 3.01}, {"Mn": 3.11}], "their_moment_within_spheres_in_the_crystal_μB": [{"Mn": 2.96}, {"Mn": 2.96}]}, "structure": {"cell": {"a": 8.266}, "sites": [["Rb", "2a", 0, 0, 0], ["Mg", "8c", 0.25, 0.25, 0.25], ["Mn", "12d", 0.25, 0, 0.5], ["O", "6b", 0, 0.5, 0.5], ["O", "24h", 0, 0.2699, 0.2699]], "relaxed_in": "r²SCAN", "starting_structure": "a calculated one from the Materials Cloud three-dimensional crystals database, as copied in the data set Massive Atomic Diversity", "slab": {"atoms": 104, "thickness_A": 10.5, "surface_cell": {"a": 8.27, "b": 13.71, "gamma": 107.5}}}, "ground_state": {"method": "r²SCAN", "program": "dft", "energy_above_hull_meV_per_atom": 0, "magnetic_order": "ferromagnetic"}, "notes_on_the_results": {"notes": ["In r²SCAN+U (U = 1.7 eV on Mn) the crystal is a metal. Here it's relaxed and cut without the U, which our slabs keep only for closed shells, or for magnets with a clear gap. The slab's d or f electrons may still have settled in other orbitals than the crystal's, which isn't checked directly.", "Another cut of this face gives 1.15 J/m², as the mean of its two sides."]}, "run_times": {"this_property": ["The learned potential PET-OMat, first guess at the structure, which DFT may not use (26 atoms): 9 s on 4 vCPUs (Intel Xeon).", "The learned potential PET-OMat, screening and relaxations of candidate slabs, 5 runs: from 10 s (at most 96 atoms) to 4.3 min (at most 200 atoms, 6 faces) on 16 vCPUs (AMD EPYC), summing to 7.9 min.", "r²SCAN relaxation in a fixed cell, 5 runs (spin-polarised, cell with vacuum): from 80 s (52 atoms, 36 k-points, 4 steps) to 8.9 min (104 atoms, 15 k-points, 8 steps) on 16 vCPUs (AMD EPYC), summing to 21 min.", "r²SCAN single point, 8 runs (spin-polarised): from 82 s (78 atoms, 49 k-points, cell with vacuum) to 14 min (104 atoms, 28 k-points, cell with vacuum) on 16 vCPUs, summing to 32 min.", "r²SCAN single point with band energies (104 atoms, 28 k-points, bands at 15 k-points, spin-polarised, cell with vacuum): 12 min on 16 vCPUs (AMD EPYC).", "Together these used 20 vCPU-hours.", "These runs were for 5 cuts of its faces together."]}}